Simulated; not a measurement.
{"formula": "Ca3HgF8", "space_group": "Pm-3m", "property": "relaxed structure and formation energy", "method": {"name": "r²SCAN", "program": "dft", "known_error": "On oxides and halides in our tests, it missed measured formation enthalpies by 0.07 eV per atom and volumes by 1% on average. Its competing phases and elements may have used any of our builds. Put on one zero, their energies agreed within 0.13 meV per atom in nine of ten, but about one magnetic run in fifty ended in another state."}, "notes": ["A learned potential took the relaxation's first steps, and DFT finished it. No distortion of lower symmetry was looked for, except any that an order of spins or orbitals brings, so the crystal may be unstable against one.", "The values with spin–orbit coupling rest on a further run, with no atom moved. All the others leave it out.", "The hull is built from a list of measured and predicted phases of these elements, in the same method. Most of those were relaxed by a learned potential and then loosely by DFT, which in a few left the potential's cell as it was.", "The formation energy is relative to fcc Ca, solid Hg and F₂ molecules.", "Our list of phases has no other structure of this formula, so none was compared.", "The gap of a halide in r²SCAN is typically 25 to 35% too narrow, by our tests.", "With spin–orbit coupling a gap in r²SCAN is usually too narrow, so it needn't be nearer the real one than the gap without."], "values": {"formation_energy_eV_per_atom": -3.585, "energy_above_hull_meV_per_atom": 2, "cohesive_energy_eV_per_atom": 4.73, "band_gap_eV": 3.92, "gap_is_direct": false, "least_direct_gap_eV": 4.17, "density_g_per_cm3": 4.79, "volume_Å3_per_atom": 13.65, "magnetic_order": "none", "formation_energy_with_spin_orbit_eV_per_atom": -3.58, "band_gap_with_spin_orbit_eV": 3.8, "least_direct_gap_with_spin_orbit_eV": 3.9, "dimensions_of_bonding": 3, "is_polar": false, "nearest_neighbours_Å": {"Ca–F": 2.36, "Hg–F": 2.4}, "neighbours": {"Ca": "8 F at 2.36 Å [CaF₈ cube]", "Hg": "8 F at 2.40 Å [HgF₈ cube]", "F": "3 Ca at 2.36 Å and 1 Hg at 2.40 Å"}, "shortest_distances_of_other_pairs_Å": {"Ca–Ca": 3.87, "Ca–Hg": 3.87}, "lowest_mixture_of_other_formulas": [{"formula": "CaF2", "space_group": "Fm-3m", "share_of_atoms": 0.688, "formation_energy_eV_per_atom": -4.245, "structure_is_from": "the Materials Project"}, {"formula": "CaHg4F10", "space_group": "I4/m", "share_of_atoms": 0.312, "formation_energy_eV_per_atom": -2.14, "structure_is_by_analogy": true}], "energy_above_that_mixture_meV_per_atom": 2}, "structure": {"cell": {"a": 5.472}, "sites": [["Ca", "3c", 0, 0.5, 0.5], ["Hg", "1a", 0, 0, 0], ["F", "8g", 0.2532, 0.2532, 0.2532]], "relaxed_in": "r²SCAN", "before_relaxation": {"source": "a calculated one from the Alexandria database", "space_group": "Pm-3m", "cell": {"a": 5.551}, "sites": [["Ca", "3c", 0, 0.5, 0.5], ["Hg", "1a", 0, 0, 0], ["F", "8g", 0.254, 0.254, 0.254]]}}, "notes_on_the_results": {"notes": ["Through its 8 F, Ca shares edges with 8 Ca and 4 Hg. Through its 8 F, Hg shares edges with 12 Ca.", "The relaxed crystal is itself among the listed phases, one from Alexandria.", "No moments survive from a start with parallel spins.", "The band gap is indirect, from X to Γ. The least direct gap lies at Γ."]}, "run_times": {"relaxation_and_ground_state": ["The learned potential PET-MAD, first guess at the structure, which DFT may not use (12 atoms): 17 s on 4 vCPUs (AMD EPYC).", "r²SCAN single point, 2 runs (12 atoms, 54 k-points): 5 s and 7 s (spin-polarised) on 4 vCPUs (Intel Xeon).", "r²SCAN relaxation, 2 runs (12 atoms): 7 s (256 k-points, 2 steps) and 11 s (54 k-points, 6 steps) on 4 vCPUs (Intel Xeon).", "r²SCAN single point with band energies, 3 runs (12 atoms, 54 k-points): from 6 s (bands at 7 k-points) to 11 s (bands at 36 k-points) on 4 vCPUs (Intel Xeon), summing to 26 s.", "r²SCAN+SOC single point with band energies (12 atoms, 54 k-points, bands at 10 k-points): 12 s on 4 vCPUs (Intel Xeon).", "r²SCAN+SOC single point with band energies (12 atoms, 54 k-points, with a search for the band edges over many further k-points): 10 s on 16 vCPUs (Intel Xeon).", "Together these used 8.3 vCPU-minutes."]}}